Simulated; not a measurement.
{"formula": "Y3Au2Ga4", "space_group": "C2/m", "property": "Bader charges", "method": {"name": "r²SCAN, with Bader's analysis of the density", "program": "our DFT code", "known_error": "In our tests on over 100 crystals, our DFT code's and VASP's mean charges of an element differed by 0.01 e in the median, and by about 0.3 e at most, in perchlorates, where our DFT code's match a calculation with all the electrons."}, "notes": ["Sites are numbered by element in the order of the structure's list, and are given only where an element's atoms differ by 0.05 e or more.", "A Bader charge is not an oxidation state: in a salt it's usually smaller, and in an alloy it also counts how the atoms share the space.", "Our own script averages the atoms' charges, and gives any maximum of the density on a bond between two like atoms of a non-metal or metalloid to those atoms.", "Electrons between the atoms, as in an electride, count as an atom's unless the density has a maximum there.", "The values leave out spin–orbit coupling."], "values": {"mean_charges_e": {"Y": 1.71, "Au": -1.58, "Ga": -0.49}, "charges_of_unlike_sites_e": {"Ga1": -0.44, "Ga2": -0.54}, "mean_basin_volumes_Å3": {"Y": 15.7, "Au": 28.3, "Ga": 20.5}}, "structure": {"cell": {"a": 10.651, "b": 4.46, "c": 8.423, "beta": 111.62}, "sites": [["Y", "2a", 0, 0, 0], ["Y", "4i", 0.3268, 0, 0.3446], ["Au", "4i", 0.3975, 0, 0.7282], ["Ga", "4i", 0.0267, 0, 0.3644], ["Ga", "4i", 0.2587, 0, 0.9243]], "relaxed_in": "r²SCAN", "starting_structure": "a calculated one from the Alexandria database"}, "ground_state": {"method": "r²SCAN", "program": "our DFT code", "energy_above_hull_meV_per_atom": 24, "magnetic_order": "none"}, "run_times": {"this_property": ["Our DFT code, r²SCAN single point with Bader charges (9 atoms, 480 k-points): 15 s on 16 vCPUs (AMD EPYC)."]}}